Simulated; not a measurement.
{"formula": "Fe6Si", "space_group": "R-3m", "property": "surface energy and work function", "of": {"face": "(1 0 -1 1)", "terminations": ["half a plane of Fe, with Fe at 0.48 Å and Si at 0.97 Å beneath it as cut", "half a plane of Fe, with Fe at 0.48 Å, Fe at 0.98 Å, Fe at 1.47 Å, Fe at 1.95 Å and Si at 2.44 Å beneath it as cut"]}, "method": {"name": "r²SCAN on a slab", "program": "dft", "known_error": "In our r²SCAN tests on four faces of Fe and Ni, work functions were 0.25 to 1.0 eV too low, and Fe's mean surface energy matched measurement; other magnets' are untested."}, "notes": ["The slab was started in the crystal's magnetic order, and no other was tried at the face.", "The surface stress is rough: in our test on one face of a metal, it went from 0.8 to 1.9 N/m with the mesh and the thickness.", "The moments are sizes, for each element's outermost atoms, however deep those lie. Each is within a sphere whose radius is about 0.4 of its atom's shortest bond, so a change in that bond at the face changes the value by that alone.", "The cut leaves half of one plane on each side, and a face that ends in a whole plane can have very different values.", "The cut breaks 61.6 Fe–Fe (2.43 to 2.86 Å) and 23.4 Fe–Si (2.47 to 2.82 Å) bonds per nm², for the two new faces together.", "The slab's two sides differ, so its energy and stress are their means, and any pair of numbers is in the order of the terminations.", "The slab is bare and stoichiometric. A learned potential (PET-OMat) chose its cut and starting positions, from which r²SCAN relaxed it, with its middle held. A reconstruction may have been missed, and no other thickness was tried.", "The remaining notes are on the crystal's structure and ground state.", "r²SCAN puts the magnetic metals Cr, Fe and Co too low in energy beside many of their compounds, so one that has been made can seem unstable, most of all where that element is among its competing phases.", "r²SCAN can give a metal moments that are too large, or that the real one lacks, and can choose the wrong order."], "structure": {"cell": {"a": 4.026, "c": 17.177}, "sites": [["Fe", "6c", 0, 0, 0.1437], ["Fe", "6c", 0, 0, 0.285], ["Fe", "6c", 0, 0, 0.4267], ["Si", "3a", 0, 0, 0]], "relaxed_in": "r²SCAN", "starting_structure": "a guess, made by putting other elements into another crystal's structure, and relaxing or resizing it with learned potentials", "slab": {"atoms": 56, "thickness_A": 13.7, "surface_cell": {"a": 6.18, "b": 8.05, "gamma": 71.0}}}, "values": {"mean_surface_energy_J_per_m2": 2.58, "work_function_eV": [4.02, 4.02], "mean_tensile_surface_stress_averaged_over_directions_N_per_m": 1.6, "outer_atoms_move_out_from_slab_middle_A": [{"Fe": -0.17}, {"Fe": -0.12}], "moment_within_spheres_of_topmost_atoms_μB": [{"Fe": 2.9}, {"Fe": 3.1}], "their_moment_within_spheres_in_the_crystal_μB": [{"Fe": 2.44}, {"Fe": 2.44}]}, "ground_state": {"method": "r²SCAN", "program": "dft", "energy_above_hull_meV_per_atom": 3, "magnetic_order": "ferromagnetic"}, "notes_on_the_results": {"notes": ["Another cut of this face gives 2.57 J/m², as the mean of its two sides.", "Another cut of this face gives 2.62 J/m²."]}, "run_times": {"this_property": ["The learned potential PET-OMat, first guess at the structure, which DFT may not use (7 atoms): 9 s on 4 vCPUs (Intel Xeon).", "The learned potential PET-OMat, screening and relaxations of candidate slabs, 3 runs (at most 96 atoms): from 29 s (1 face) to 1.9 min (16 faces) on 16 vCPUs, summing to 3.0 min.", "r²SCAN relaxation in a fixed cell, 7 runs (spin-polarised, cell with vacuum): from 20 s (14 atoms, 81 k-points, 5 steps) to 6.5 min (56 atoms, 30 k-points, 5 steps) on 16 vCPUs, summing to 17 min.", "r²SCAN single point, 13 runs (spin-polarised): from 16 s (14 atoms, 196 k-points, cell with vacuum) to 6.3 min (56 atoms, 63 k-points, cell with vacuum) on 16 vCPUs, summing to 25 min.", "Together these used 12 vCPU-hours.", "These runs were for 7 cuts of its faces together."]}}